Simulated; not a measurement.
{"formula": "RbKTcF6", "space_group": "P-31c", "property": "band gap", "method": {"name": "HSE06, without phonons or spin–orbit coupling", "program": "dft", "known_error": "In our one test on a magnet of a 4d or 5d metal HSE06's gap was about 2 eV wider than the measured one, and in 44 magnetic insulators of 3d metals it missed by 0.7 eV on average."}, "notes": ["The least direct gap is taken within one spin.", "HSE06's band edges were sought on its k-mesh, at points where the ground state's bands lie at or near their edges, and where its own levels pointed to a narrower gap. So a place that symmetry doesn't fix is usually taken from those bands, and is only rough.", "Excitations within a partly filled d shell can absorb light far below this gap.", "Coordinates of k are in the reciprocal axes of the conventional cell.", "The remaining notes are on the crystal's structure and ground state.", "r²SCAN can choose the wrong magnetic order, or give one to a crystal that really has none."], "caution": "The crystal's structure or ground state is in some doubt; see the notes after the results.", "values": {"band_gap_eV": 4.44, "gap_type": "between opposite spins", "valence_top_at": "Γ", "conduction_bottom_at": "Γ", "least_direct_gap_eV": 5.81, "least_direct_gap_at": "near k = (0.66, −0.33, 0.3)"}, "structure": {"cell": {"a": 6.587, "c": 8.455}, "sites": [["Rb", "2c", "1/3", "2/3", 0.25], ["K", "2b", 0, 0, 0], ["Tc", "2d", "2/3", "1/3", 0.25], ["F", "12i", 0.0951, 0.4164, 0.6209]], "relaxed_in": "r²SCAN", "starting_structure": "a calculated one from the Alexandria database"}, "ground_state": {"method": "r²SCAN", "program": "dft", "energy_above_hull_meV_per_atom": 45, "band_gap_eV": 2.82, "magnetic_order": "ferromagnetic", "kind_of_order_is_decided_in_this_method": false}, "notes_on_the_results": {"notes": ["The valence top is in the majority spin, and the conduction bottom in the other.", "The remaining notes are on the crystal's structure and ground state.", "The magnetic order is undecided, since the lowest states are too close to rank with confidence.", "The gap depends on the order: in r²SCAN and on the same k-points, another state, with opposed spins and no net moment, has a gap that is 0.07 eV wider."]}, "run_times": {"this_property": ["HSE06 single point with band energies (18 atoms, 24 k-points, bands at 1 k-point, spin-polarised): 52 s on 16 vCPUs (Intel Xeon)."]}}